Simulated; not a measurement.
{"material": "amorphous As₃₇Ge₂₄Se₃₉", "nominal_atomic_percent": {"As": 37.0, "Ge": 24.0, "Se": 39.0}, "how_its_cells_were_made": "A learned potential (a NEP) cooled 6 melts of about 99 atoms (starting temperature 1200 K) at 0.7 K/ps, under 0.3 GPa, and another, PET-MAD, annealed them. VASP, in r²SCAN+rVV10 without spin, then relaxed each glass's atoms and volume at 0 K. The melts were cooled under a load, which was chosen to bring six trial glasses near their measured densities. So fast a quench leaves more disorder than a real glass has, and the composition may really crystallise or unmix.", "cell": "Number 4 of 6. One cell's values scatter about the glass's.", "atoms_in_the_cell": {"As": 36, "Ge": 24, "Se": 38}, "structure": {"method": "A learned potential's quench, last relaxed in r²SCAN+rVV10 by our DFT code.", "cubic_cell_side_angstrom": 13.911, "positions_angstrom": {"As": [[6.83, 6.96, 13.28], [4.24, 6.81, 2.41], [6.24, 6.34, 10.98], [8.46, 1.34, 9.86], [11.67, 12.47, 2.38], [8.52, 10.97, 9.16], [4.28, 5.55, 6.27], [1.9, 3.72, 1.61], [3.05, 4.36, 8.05], [7.53, 0.11, 13.77], [5.11, 9.15, 2.16], [9.56, 12.76, 13.13], [1.07, 8.19, 11.71], [0.49, 7.67, 1.3], [11.02, 0.24, 0.68], [9.8, 4.6, 11.3], [13.76, 8.99, 9.74], [9.27, 3.25, 4.78], [8.18, 2.86, 11.86], [11.94, 2.03, 11.82], [12.85, 7.44, 12.78], [7.95, 6.42, 5.91], [8.44, 6.08, 9.88], [4.38, 0.49, 12.2], [5.98, 3.91, 11.31], [12.3, 0.06, 6.61], [8.17, 12.01, 5.64], [9.51, 9.97, 5.4], [13.13, 0.44, 13.3], [1.93, 7.36, 6.66], [7.35, 4.77, 4.2], [5.35, 8.87, 5.55], [6.29, 12.11, 0.79], [9.38, 8.18, 10.72], [9.11, 7.89, 13.14], [5.96, 7.09, 7.25]], "Ge": [[5.65, 1.39, 2.57], [0.52, 6.87, 8.63], [12.07, 4.62, 3.01], [11.82, 7.59, 10.52], [1.81, 10.39, 12.54], [5.69, 3.66, 5.61], [10.54, 5.04, 6.21], [13.2, 2.66, 4.23], [2.03, 7.62, 3.18], [7.61, 8.53, 4.68], [4.97, 8.58, 13.65], [2.75, 12.91, 6.24], [10.24, 0.3, 11.22], [13.78, 11.33, 8.34], [13.82, 5.25, 1.27], [6.09, 10.99, 6.56], [12.12, 2.07, 8.04], [12.98, 12.45, 11.76], [1.09, 9.53, 5.97], [0.46, 0.94, 5.62], [12.93, 10.75, 1.08], [4.63, 2.76, 13.16], [7.46, 12.07, 3.01], [4.87, 3.1, 9.2]], "Se": [[0.98, 6.24, 4.8], [1.32, 12.13, 10.95], [12.32, 5.81, 9.0], [13.37, 5.11, 12.82], [2.37, 10.9, 7.6], [9.92, 2.85, 8.49], [2.06, 9.91, 3.87], [12.06, 10.47, 12.76], [12.93, 3.87, 6.66], [0.44, 1.88, 2.05], [7.46, 8.6, 2.29], [1.42, 13.08, 4.31], [4.16, 10.22, 12.11], [3.58, 1.27, 10.08], [12.82, 10.18, 6.31], [2.45, 5.93, 9.8], [9.39, 9.21, 7.72], [5.87, 3.37, 1.17], [9.02, 12.83, 7.78], [3.47, 6.71, 0.07], [6.51, 2.51, 7.58], [4.26, 2.16, 4.36], [13.52, 1.92, 10.0], [2.13, 0.99, 7.35], [10.14, 3.31, 2.51], [11.38, 1.04, 4.61], [6.12, 10.81, 8.91], [1.39, 11.22, 0.8], [7.81, 0.64, 3.16], [4.46, 13.52, 1.5], [9.72, 5.62, 13.53], [6.57, 13.64, 11.54], [11.5, 12.63, 9.9], [5.02, 12.95, 5.74], [2.29, 3.25, 13.16], [9.69, 11.11, 2.19], [12.55, 8.77, 2.36], [11.31, 6.42, 4.33]]}}, "density": {"method": "The volume that VASP's r²SCAN+rVV10 gave after the learned potential's quench.", "known_error": "It was about 4% under the measured density in 32 chalcogenide glasses and films.", "g_per_cm3": 4.59}, "thermal_conductivity": {"method": "Calculated by the harmonic theory of Allen and Feldman, in r²SCAN+rVV10 without spin, by our plane-wave PAW DFT code. That relaxed the cell's atoms again at its volume, to 0.003 eV/Å, and found its force constants by perturbation theory, at 300 eV and Γ. They were interpolated to 4×4×4 wavevectors, with the long-ranged forces of the Born charges. A mode's diffusivity sums its couplings to the others by the heat flux, and we gave that sum's delta function a Gaussian's standard deviation of 0.46 meV, which is four spacings of the lower half of the modes. The modes have Bose–Einstein statistics, and the structure is frozen at every temperature. Anharmonicity, the long free paths of sound waves, any electrons' heat and a film's interfaces are left out.", "known_error": "It usually reads low, and it failed its check on changes. For about 35 chalcogenide glasses and films at room temperature, it gave a median of about 0.75 of the measured value, and 0.6 to 1.15 for eight in ten. Most bulk selenides read about 0.7, as did Ge₂Sb₂Te₅, the best-measured film, while one laboratory's films and two Te-rich glasses mostly read high. It followed the changes among bulk Ge–Ga–Se glasses, but among like tellurides it did worse than assuming none. Other temperatures are unchecked, and many such glasses soften or crystallise below 600 K.", "at_300_k_w_per_m_k": 0.181, "along_x_y_and_z_at_300_k_w_per_m_k": [0.187, 0.163, 0.194], "by_temperature_w_per_m_k": {"100 K": 0.16, "150 K": 0.172, "200 K": 0.177, "250 K": 0.18, "300 K": 0.181, "400 K": 0.183, "500 K": 0.183, "600 K": 0.184}}, "dielectric_response": {"method": "Perturbation theory in r²SCAN+rVV10 by our DFT code, on one shifted k-point, with the ions' part from the harmonic modes at Γ. One soft mode can dominate that part in a cell.", "known_error": "These weren't checked against measurements, and defect levels in a quenched cell's gap can inflate them. In 99 chalcogenide cells the electronic constant was a median 6% above that of a method in VASP, and the static one 9%.", "electronic_dielectric_constant": 10.4, "static_dielectric_constant": 14.3, "mean_born_charges_e": {"As": 0.27, "Ge": 2.12, "Se": -1.6}}, "run_times": ["r²SCAN+rVV10 relaxation, perturbation theory with a field and Allen–Feldman sums in our DFT code (98 atoms): 690 s on 16 vCPUs (AMD EPYC)."]}